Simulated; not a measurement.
{"formula": "Lu4Hf3O12", "space_group": "P-1", "property": "point defect", "of": {"defect": "Al on Hf's site", "site": ["Hf", "1a", 0, 0, 0]}, "method": {"name": "r²SCAN supercell at one k-point, searched from several starting structures in PBEsol, corrected for its size, and set against HSE06's band edges", "program": "VASP 6.6.1, with our DFT code for the band edges and the permittivity, and pydefect 0.10.1 for the correction", "known_error": "Twenty-four acceptors' levels were 0.26 eV from measured ones on average, and mostly too deep; formation energies were 0.5 eV off for Schottky and Frenkel pairs, nearly all in halides, and a like calculation of neutral oxygen vacancies was 0.8 eV off."}, "notes": ["The band edges are HSE06's, by our DFT code, 6.2 eV apart. Aligned by the mean electrostatic potential, HSE06's valence-band top lies 0.82 eV below r²SCAN's, and its conduction-band bottom 0.32 eV above r²SCAN's, whose gap is 5.06 eV with the supercell's settings. These values leave out spin–orbit coupling, which narrows the ground state's gap by 0.15 eV. Unless it is said below, a deep level stays put while those edges move, so its depth changes by that edge's shift.", "This Al has no valence electron left to give once the defect's charge is −1, so at +1 the further holes are on the host's atoms. Only the nearest neighbours are listed, so longer bonds may be left out.", "The remaining notes are on the crystal's structure and ground state.", "The gap in r²SCAN is typically 20 to 30% too narrow, by our tests.", "With spin–orbit coupling a gap in r²SCAN is usually too narrow, so it needn't be nearer the real one than the gap without."], "caution": "Some of these results are doubtful; see the notes after them.", "values": {"stable_charges": null, "transition_levels": null}, "structure": {"cell": {"a": 6.237, "b": 6.259, "c": 6.438, "alpha": 99.86, "beta": 98.75, "gamma": 99.48}, "sites": [["Lu", "2i", 0.3063, 0.1349, 0.6112], ["Lu", "2i", 0.3882, 0.6986, 0.8662], ["Hf", "1a", 0, 0, 0], ["Hf", "2i", 0.1509, 0.6039, 0.3291], ["O", "2i", 0.0284, 0.6771, 0.8864], ["O", "2i", 0.0822, 0.9185, 0.3075], ["O", "2i", 0.1721, 0.4267, 0.5736], ["O", "2i", 0.3157, 0.0699, 0.941], ["O", "2i", 0.4142, 0.5812, 0.1787], ["O", "2i", 0.4149, 0.8116, 0.5681]], "relaxed_in": "r²SCAN", "starting_structure": "a guess, made by putting other elements into another crystal's structure, and relaxing or resizing it with learned potentials"}, "ground_state": {"method": "r²SCAN", "program": "our DFT code", "energy_above_hull_meV_per_atom": 0, "magnetic_order": "none"}, "notes_on_the_results": {"notes": ["Charges from +3 to −1 were calculated, in a supercell of 76 atoms whose images lie 9.5 Å apart. There, at one mean-value k-point, away from Γ, VASP relaxed 18 defect structures with PBEsol, and then, with r²SCAN, the best at each charge that the defect held. A relaxation stops, often at its first step in the second functional, once it is predicted to gain under 4 meV more in the first or 8 meV in the second, and that gain is counted. One that runs out of steps may have up to 50 meV left. The size correction (after Kumagai and Oba) uses a static permittivity of 16.2 to 19.9 by axis. Of two sites it is on the one that is lowest at a charge of −1, by 0.35 eV in PBEsol. Its other charges were started only there, and on another site its levels may differ.", "The defect's levels aren't settled, since r²SCAN puts Lu's 4f levels so high that they make much of the valence-band top, and would take a hole that belongs elsewhere.", "What follows is what came out all the same, and none of it is settled. As the Fermi level rises through the gap, the defect's charge goes from +1 to 0, then −1. (+1/0) isn't settled: it comes out 0.72 eV above the valence-band top and 5.48 eV below the conduction-band bottom, but would move towards the trapped hole's level by as much as that one is too deep. The crossing (+1/−1) doesn't depend on that, and lies 1.02 eV above the valence-band top. (0/−1) lies 1.32 eV above the valence-band top and 4.88 eV below the conduction-band bottom: its hole traps itself on a single O (one with 1 Al, 1 Hf and 1 Lu neighbours). That comes from the closed shell's own orbital, counted from the band edge, which avoids the self-interaction that spreads such a carrier. This level moves with that edge, so HSE06's shift is no part of its depth.", "At a charge of −1, it has 6 O at 1.90 to 2.26 Å, where Hf had 6 O at 2.05 to 2.14 Å. At a charge of +1, it has 6 O at 1.79 to 2.26 Å, where Hf had 6 O at 2.05 to 2.14 Å, and lies 0.3 Å off the site, and one O atom has moved 1.0 Å off its site, and two O have formed a bond of 1.54 Å. At a charge of 0 the defect has the trapped hole. 72% of its orbital is on one O. The O's bond to Al, of 1.94 Å, lengthens by 0.02 Å, its bond to Hf, of 2.05 Å, lengthens by 0.17 Å, and its bond to Lu, of 2.26 Å, lengthens by 0.15 Å.", "Formation energy, not settled: 0.58 eV with the Fermi level in mid-gap (1.64 eV at the valence-band top and −2.52 eV at the conduction-band bottom), under the conditions of growth that favour the defect most, with chemical potentials, counted from the elements at 0 K, of −6.79 eV for Al and −9.34 eV for Hf, in equilibrium with O₂ gas at 1000 K and 1 bar, solid Lu₂O₃ from the Materials Project and solid Lu₃Al₅O₁₂ from the Materials Project. Where the energy is below zero, the defect would form until it had moved the Fermi level.", "At a charge of 0 the defect can capture an electron from the conduction-band bottom, which frees 4.88 eV. Its luminescence isn't settled, since its levels aren't, so these numbers are only for information. The atoms then move, by 3.0 amu^½ Å in mass-weighted distance, and give 1.15 eV to phonons, so the emission peaks at 3.73 eV. Of that relaxation, 0.34 eV is the correction for the cell's size, mostly for the ions' polarisation beyond it. The motion and its forces are only those within the cell. By the forces that set off that motion, the phonons' mean energy is 55 meV, and so the Huang–Rhys factor is 21. That makes the band 0.60 eV wide at half its height in the cold, and 0.67 eV at 300 K. The two states' parabolas cross 3.0 eV up, which is the classical barrier to capture without light. Any error in HSE06's gap passes into these energies."]}, "run_times": {"this_property": ["Our DFT code, r²SCAN single point (19 atoms, 48 k-points): 23 s on 4 vCPUs (AMD EPYC).", "Our DFT code, HSE06 single point with band energies (19 atoms, 3×3×3 k-mesh, bands at 6 k-points): 2.7 min on 16 vCPUs (AMD EPYC).", "Our DFT code, r²SCAN single point with band energies (19 atoms, 100 k-points, bands at 4 k-points): 15 s on 16 vCPUs (AMD EPYC).", "Our DFT code, r²SCAN DFPT Γ-point phonons, permittivity and Born charges with their ground state (19 atoms, 48 k-points, further k-points of its own for the field's response): 81 s on 16 vCPUs (AMD EPYC).", "pydefect, finite-size charge corrections, 26 runs: 2 to 4 s each on 4 vCPUs (AMD EPYC), summing to 60 s.", "Its runs, timed or not, include those on the perfect crystal, and any on an element, but not those behind its hull of competing phases."]}}